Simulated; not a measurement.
{"formula": "Y2NbPt3Si4", "space_group": "P-4m2", "property": "magnetic ground state among collinear orders", "method": {"name": "r²SCAN", "program": "dft", "known_error": "On metals with no moment on V to Ni or in an f shell in our tests, it told rightly whether a magnet has a net moment or is an antiferromagnet in 4 of 7, gave moments to 7 of 18 that have no magnetic order, and made weak magnets' moments several times too large. Its competing phases and elements may have used any of our builds. Put on one zero, their energies agreed within 0.13 meV per atom in nine of ten, but about one magnetic run in fifty ended in another state."}, "notes": ["The moments are spins alone, and a site's is that within a sphere whose radius is about 0.4 of its atom's shortest bond.", "A label such as Pt1 counts that element's sites, in the structure's order.", "The values leave out spin–orbit coupling."], "caution": "Some of these results are doubtful; see the notes after them.", "structure": {"cell": {"a": 4.151, "c": 10.276}, "sites": [["Y", "2g", 0, 0.5, 0.2611], ["Nb", "1a", 0, 0, 0], ["Pt", "1b", 0.5, 0.5, 0], ["Pt", "2g", 0, 0.5, 0.6202], ["Si", "1c", 0.5, 0.5, 0.5], ["Si", "1d", 0, 0, 0.5], ["Si", "2g", 0, 0.5, 0.8546]], "relaxed_in": "r²SCAN", "starting_structure": "a calculated one from the Alexandria database"}, "values": {"magnetic_order": "antiferromagnetic", "kind_of_order_is_decided_in_this_method": false, "net_moment_μB_per_formula_unit": 0.0, "site_moments_μB": {"Nb": [0.16, -0.16], "Pt1": [0.05, -0.05]}, "list_of_orders": [{"order": "the ground state's order (spins opposed in all of the Nb–Nb pairs at 10.28 Å)", "energy_meV_per_magnetic_atom": -2.3}, {"order": "parallel spins (0.1 μB on Nb)", "energy_meV_per_magnetic_atom": 0}, {"order": "no moments", "energy_meV_per_magnetic_atom": 1.2}]}, "ground_state": {"method": "r²SCAN", "program": "dft", "energy_above_hull_meV_per_atom": 65}, "notes_on_the_results": {"notes": ["By their coarse meshes of k-points, the list's energies can be several meV off.", "The magnetic order is undecided, since the lowest states are too close to rank with confidence. The values are for one of them. Spins are parallel out to 9.28 Å, and opposed in all of the Nb–Nb pairs at 10.28 Å and in all at 11.08 Å. The spins form alternating (001) layers, 10.3 Å apart. Only some starts reach its moments, and DFT often gives such a metal moments that the real one lacks, so this one's may not be real.", "This is the lowest state found from seven collinear starts. The list's distances and energies, per Nb, are from rougher runs with fewer k-points, on the structure relaxed from parallel spins. With the full k-points, and relaxed only where that promised a gain, this state lies 2.0 meV per Nb below parallel spins. Relaxing this order promised next to no gain, so its structure is the one to which the parallel start relaxed."]}}